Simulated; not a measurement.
{"formula": "LaCuOS", "space_group": "P4/nmm", "property": "relaxed structure and ground state", "method": {"name": "optB88-vdW", "program": "VASP 6.6.1", "in_general": "The crystal is relaxed with density functional theory in VASP, a plane-wave PAW code, using optB88-vdW, a nonlocal van der Waals functional, with spin. DFT starts from a learned potential's guess (PET-MAD or PET-OMat) where that lies near the starting structure, and from the starting structure too where the guess goes far. A few collinear magnetic orders are tried wherever a moment survives, and the relaxation keeps the starting symmetry unless such an order lowers it. All this is at 0 K, for perfectly ordered crystals, without zero-point energy, spin–orbit coupling or a Hubbard U. VASP gives the energies, forces and stresses, and our own optimiser moves the atoms and the cell, with the stress corrected for the finite cutoff."}, "structure": {"origin_choice": 2, "cell": {"a": 3.996, "c": 8.513}, "sites": [["La", "2c", 0.25, 0.25, 0.3512], ["Cu", "2a", 0.75, 0.25, 0], ["O", "2b", 0.75, 0.25, 0.5], ["S", "2c", 0.25, 0.25, 0.8371]], "relaxed_in": "optB88-vdW", "starting_structure": "a measured one from the Crystallography Open Database", "before_relaxation": {"space_group": "P4/nmm", "origin_choice": 2, "cell": {"a": 3.996, "c": 8.517}, "sites": [["La", "2c", 0.25, 0.25, 0.3522], ["Cu", "2a", 0.75, 0.25, 0], ["O", "2b", 0.75, 0.25, 0.5], ["S", "2c", 0.25, 0.25, 0.839]]}}, "values": {"volume_Å3_per_atom": 16.99, "density_g_per_cm3": 6.12, "formation_energy_eV_per_atom": -2.226, "band_gap_eV": 1.74, "least_direct_gap_eV": 1.74, "magnetic_order": "none"}, "measured": ["Measured at an unlisted temperature: a = 3.996 Å and c = 8.517 Å (Ueda and Hosono, Thin Solid Films 411, 115, 2002; COD 1532334). The relaxed volume is 0.1% smaller. In the measured cell, the relaxed fractional coordinates put every atom within 0.02 Å of its measured place."], "notes_on_the_results": {"notes": ["Relaxed LaCuOS: space group P4/nmm, 8 atoms in the primitive cell, 16.99 Å³ per atom, 6.12 g/cm³", "Neighbours: La has 4 O at 2.37 Å and 4 S at 3.25 Å. Cu has 4 S at 2.43 Å and 4 Cu at 2.83 Å [CuS₄ tetrahedron]. O has 4 La at 2.37 Å. S has 4 Cu at 2.43 Å and 4 La at 3.25 Å. The shortest La–Cu distance is 3.60 Å and La–La 3.79 Å.", "Formation energy: −2.226 eV per atom, from double hcp La (space group P6_3/mmc), fcc Cu (space group Fm-3m), O₂ molecules and orthorhombic S₈ (space group Fddd).", "Magnetism: no moments survive from a start with parallel spins.", "Band gap (optB88-vdW): 1.74 eV, direct, at Γ."]}, "run_times": {"this_calculation": ["VASP, optB88-vdW single point, 2 runs (8 atoms): 60 s (144 k-points) and 74 s (75 k-points, spin-polarised, light settings) on 16 vCPUs (AMD EPYC).", "The learned potential PET-OMat, finite-difference Hessian to precondition DFT's relaxation (8 atoms): 10 s on 4 vCPUs (AMD EPYC).", "VASP, optB88-vdW relaxation (8 atoms, 75 k-points, 3 steps): 87 s on 16 vCPUs (AMD EPYC).", "VASP, optB88-vdW single point with band energies (8 atoms, 64 k-points, bands at 66 k-points): 67 s on 16 vCPUs (AMD EPYC).", "Together these used 77 vCPU-minutes."]}}